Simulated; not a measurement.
{"formula": "V4IrGaC2", "space_group": "P-6m2", "property": "plasma frequency and Fermi velocity", "method": {"name": "r²SCAN", "program": "The DFT code and BoltzTraP2 26.3.1", "known_error": "In our tests on 28 metals, its plasma frequencies missed the measured ones by 13% in the median and were mostly too high, most of all in the magnets Fe and FeSn, at 1.7 and 2.6 times the measured."}, "notes": ["BoltzTraP2 interpolated the bands from 168 irreducible k-points. The sums over the Fermi surface are at 300 K, without spin–orbit coupling. The plasma frequency is Drude's, unscreened. All electrons are taken to have one mean free path λ, which isn't calculated. Correlations that make electrons heavier are left out."], "structure": {"cell": {"a": 2.871, "c": 12.934}, "sites": [["V", "2g", 0, 0, 0.3361], ["V", "2h", "1/3", "2/3", 0.1628], ["Ir", "1a", 0, 0, 0], ["Ga", "1d", "1/3", "2/3", 0.5], ["C", "2i", "2/3", "1/3", 0.2499]], "relaxed_in": "r²SCAN", "starting_structure": "a calculated one, made by putting other elements into a structure from the Materials Project or the Crystallography Open Database and relaxing it with the learned potential PET-OMat"}, "values": {"plasma_frequency_eV": 3.39, "rms_fermi_velocity_1e5_m_per_s": 3.18, "resistivity_times_mean_free_path_1e-16_ohm_m2": 14.6, "lowest_plasma_frequency_eV": 1.96, "highest_plasma_frequency_eV": 3.91, "resistivity_times_mean_free_path_along_best_axis_1e-16_ohm_m2": 11.4, "resistivity_times_mean_free_path_along_worst_axis_1e-16_ohm_m2": 33.5}, "ground_state": {"method": "r²SCAN", "program": "dft", "energy_above_hull_meV_per_atom": 1, "magnetic_order": "none"}, "notes_on_the_results": {"notes": ["The plasma frequency is 3.91 eV in the ab plane and 1.96 along c, with a root mean square of 3.39. On their own k-mesh, these sums have 0.50 states per eV and atom at the Fermi level.", "The resistivity times λ is 11.4 × 10⁻¹⁶ Ω m² in the ab plane and 33.5 along c, with a harmonic mean of 14.6."]}, "run_times": {"this_property": ["r²SCAN single point with band energies, 2 runs (8 atoms, 588 k-points): 11 s (bands at 90 k-points) and 16 s (bands at 168 k-points) on 4 vCPUs (AMD EPYC).", "r²SCAN single point with band energies (8 atoms, 588 k-points, bands at 320 k-points): 13 s on 16 vCPUs (AMD EPYC).", "BoltzTraP2, band interpolation and Boltzmann transport, 2 runs (8 atoms, 7 bands): 6 s (90 irreducible k-points) and 6 s (168 irreducible k-points) on 4 vCPUs (AMD EPYC).", "Together these used 6.1 vCPU-minutes."]}}